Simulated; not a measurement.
{"formula": "C12H10Cl3NO3S", "space_group": "P2_1/m", "property": "refractive index and optical absorption", "method": {"name": "r²SCAN+rVV10 by independent particles, moved to HSE06's gap, without excitons, local fields, phonons or spin–orbit coupling", "program": "dft", "known_error": "In our tests on three crystals of molecules or rare-gas atoms the refractive index was 6 to 9% too high, partly because their relaxed cells are denser than the measured ones."}, "notes": ["Local fields, which are strong in a molecule or a molecular ion, would lower the index most along its bonds, and can halve the birefringence, though they hardly changed a carbonate's.", "The onsets rest on HSE06's gap, which is too narrow in such crystals, and leave out excitons, which lower a real edge and so take back much of that error, or reverse it. In our two tests, that gap lay 0.3 and 0.4 eV above the measured edge of absorption.", "Coordinates of k are in the reciprocal axes of the conventional cell.", "The remaining notes are on the crystal's structure and ground state.", "In a crystal of molecules, the gap in r²SCAN+rVV10 was typically 35 to 45% narrower than by G₀W₀ in our tests."], "values": {"refractive_index_at_long_wavelengths": 1.77, "electronic_permittivity": 3.14, "refractive_index_at_589_nm": 1.81, "refractive_index_at_589_nm_by_polarisation": {"along b": 1.56, "perpendicular to the ab plane": 1.84, "along a": 2.01}, "birefringence_at_long_wavelengths": 0.403, "birefringence_at_589_nm": 0.453, "abbe_number": 25, "onset_of_direct_absorption_at_1_per_μm_eV": 4.92, "onset_above_band_gap_eV": 0.11, "onset_of_direct_absorption_at_10_per_μm_eV": 5.01, "direct_absorption_at_589_nm_per_μm": 0, "efficiency_of_an_ideal_solar_cell_0.5_μm_thick_by_direct_absorption_percent": 0.0}, "structure": {"cell": {"a": 9.762, "b": 6.541, "c": 10.756, "beta": 95.49}, "sites": [["C", "2e", -0.0054, 0.25, 0.03], ["C", "2e", 0.0564, 0.25, 0.9189], ["C", "2e", 0.2897, 0.25, 0.3848], ["C", "2e", 0.3476, 0.25, 0.2715], ["C", "2e", 0.3699, 0.25, 0.4983], ["C", "2e", 0.4897, 0.25, 0.2723], ["C", "2e", 0.5121, 0.25, 0.4981], ["C", "2e", 0.5712, 0.25, 0.3858], ["C", "2e", 0.7727, 0.25, 0.9151], ["C", "2e", 0.8322, 0.25, 0.8031], ["C", "2e", 0.8525, 0.25, 0.0291], ["C", "2e", 0.9747, 0.25, 0.8054], ["H", "2e", 0.0577, 0.25, 0.1184], ["H", "2e", 0.2833, 0.25, 0.1838], ["H", "2e", 0.3233, 0.25, 0.5855], ["H", "2e", 0.5363, 0.25, 0.1848], ["H", "2e", 0.5764, 0.25, 0.5859], ["H", "2e", 0.7702, 0.25, 0.7142], ["H", "2e", 0.8056, 0.25, 0.1162], ["H", "2e", 0.9605, 0.25, 0.6138], ["H", "4f", 0.0992, 0.1215, 0.6805], ["O", "2e", 0.8094, 0.25, 0.5138], ["O", "4f", 0.2155, 0.5656, 0.6851], ["N", "2e", 0.0364, 0.25, 0.6881], ["S", "2e", 0.752, 0.25, 0.3834], ["Cl", "2e", 0.1112, 0.25, 0.3832], ["Cl", "2e", 0.2335, 0.25, 0.9223], ["Cl", "2e", 0.5948, 0.25, 0.9115]], "relaxed_in": "r²SCAN+rVV10", "starting_structure": "a measured one from the Crystallography Open Database"}, "ground_state": {"method": "r²SCAN+rVV10", "program": "dft", "energy_above_hull_meV_per_atom": 254, "magnetic_order": "none"}, "notes_on_the_results": {"notes": ["Every transition is moved up by 0.78 eV, which makes the least direct gap 4.81 eV, as in HSE06. That is also its band gap.", "The transition across r²SCAN+rVV10's least direct gap, at the zone-boundary point k = (0, 0, 0.5), is forbidden or nearly so: its Kane energy 2|p|²/m is under 0.01 eV. The first transition at that point whose mean Kane energy is 1 eV or more lies 0.36 eV higher.", "Some polarisation reaches 1 per μm at 4.91 eV, and at 4.99 eV all of them do, a spread of 0.08 eV. The first polarisation lies at 29° from a and the last at 36° from c, 78° apart.", "Up to 12 eV, the mean ε₂, smoothed by 0.1 eV, has peaks of 4.9 at 5.3 eV, 4.5 at 6.0 eV, 1.1 at 8.3 eV and 3.6 at 11.3 eV.", "The remaining notes are on the crystal's structure and ground state.", "Its volume ends 5% smaller than in the measured structure from which it began. The calculation leaves out thermal and zero-point expansion."]}, "run_times": {"this_property": ["HSE06 single point with band energies (60 atoms, 12 k-points, bands at 6 k-points): 60 s on 32 vCPUs (Intel Xeon).", "r²SCAN+rVV10 single point with independent-particle optics (60 atoms, 24 k-points, 12-point k-mesh for the optics, 265 bands, k·p interpolation between the k-points): 47 s on 16 vCPUs (AMD EPYC).", "r²SCAN+rVV10 single point with independent-particle optics (60 atoms, 24 k-points, 1 k-point for the optics, 95 empty bands): 44 s on 16 vCPUs (Intel Xeon).", "Together these used 56 vCPU-minutes."]}}